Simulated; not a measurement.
{"material": "amorphous Si₅₀Sr₃₂Zr₁₈ oxynitride with 35% N", "family": "silicate glasses and oxynitrides", "design": {"base": "Si", "second": "Sr", "second_percent": 32, "third": "Zr", "third_percent": 18, "fourth": null, "fourth_percent": 0, "nitrogen": 35}, "nominal_atomic_percent": {"N": 20.6, "O": 38.25, "Si": 20.58, "Sr": 13.17, "Zr": 7.41}, "method": "One cell of this glass, which learned potentials quenched from the melt and DFT then relaxed. One cell's values scatter about the glass's. Springs kept the hot anions from pairing. So fast a quench leaves more disorder than a real glass has, and the composition may really crystallise or unmix. VASP then calculated the cells in r²SCAN+rVV10 at one k-point, without spin. A cell counts as relaxed if no force is over 0.15 eV/Å. A learned potential proposes how the ions follow a strain or a field, and directions in which it slides are pinned. That can leave one cell's modulus a fifth too high. The moduli are Voigt's averages, an upper bound. Neighbours are counted within 1.32 times the cation's usual distance to its three nearest anions, and their means are over the cations. The mean bond length averages each kind of bond's median. The formation energy is from the elements' crystals and molecules, whose runs had their own cutoff and k-meshes, with no correction. The electrons' responses are plain r²SCAN's. The spectrum is of independent electrons on a finer mesh, with the empty bands raised by HSE06's shift. Tauc's line is fitted where α is 30,000 to 200,000 per cm, and no gap is given where it ends well below the cells' lowest transitions. The index is at 633 nm, from ε∞ in a finite field, with that spectrum's dispersion.", "check_against_measurements": {"summary": "Against measurements on dense films and bulk glasses of oxides and oxynitrides, this method's mean error, and its root-mean-square error in a change, were: density 1% low and 5% (45 cases); Young's modulus 18% low and 21% (29 cases); index 1% high and 3% (34 cases); dielectric constant κ 3% low and 37% (76 cases); Tauc gap 13% low and 23% (31 cases, and 1 with no value). Over amorphous materials of all sorts, they were 1% high and 2% for 50 bond lengths, and 1% high and 13% for 53 coordination numbers. No formation energy or thermal conductivity was compared.", "properties": {"density": {"bar": "met", "least_change_taken_as_resolved": "12%"}, "Young's modulus": {"bar": "missed, with an error in a change of 21% (23% among films), against a bar of 11% and 64% for predicting no change", "least_change_taken_as_resolved": "26%"}, "refractive index": {"bar": "missed, with an error in a change of 4.1% among films, against a bar of 3.5% and 19% for predicting no change", "least_change_taken_as_resolved": "7%"}, "dielectric constant κ": {"bar": "missed, with an error in a change of 37% (45% among films), against a bar of 15% and 90% for predicting no change", "least_change_taken_as_resolved": "45%"}, "Tauc gap": {"bar": "missed, with an error in a change of 23%, against a bar of 9% and 39% for predicting no change", "least_change_taken_as_resolved": "26%"}, "mean bond length": {"bar": "missed, with an error in a change of 2.7% among films, against a bar of 2% and 22% for predicting no change", "least_change_taken_as_resolved": "4%"}, "mean coordination number": {"bar": "missed, with an error in a change of 13% (15% among films), against a bar of 10% and 69% for predicting no change", "least_change_taken_as_resolved": "17%"}}}, "atoms_in_the_cell": {"N": 20, "O": 37, "Si": 20, "Sr": 13, "Zr": 7}, "density_g_per_cm3": 3.738, "youngs_modulus_gpa": 79.357, "mean_coordination": 5.0, "mean_bond_length_angstrom": 2.152, "formation_energy_ev_per_atom": -2.512, "bulk_modulus_gpa": 61.881, "shear_modulus_gpa": 30.848, "failures": [], "structure_from_the_learned_potential": {"cubic_cell_side_angstrom": 11.207, "positions_angstrom": {"N": [[6.916, 5.267, 1.088], [3.906, 8.26, 3.713], [2.25, 6.608, 8.237], [8.976, 0.447, 6.849], [5.135, 5.103, 9.939], [8.827, 6.372, 10.542], [2.588, 9.325, 7.582], [6.888, 3.023, 3.534], [2.332, 1.623, 4.178], [6.381, 7.381, 3.986], [4.931, 7.898, 8.381], [6.288, 10.149, 2.32], [7.158, 9.878, 10.737], [4.616, 2.579, 2.019], [4.368, 5.221, 4.03], [8.73, 4.645, 7.929], [3.179, 8.528, 10.29], [5.117, 9.651, 6.205], [8.635, 1.811, 9.334], [7.179, 7.728, 6.697]], "O": [[4.342, 5.615, 1.257], [0.051, 5.407, 9.415], [1.256, 5.251, 1.55], [10.801, 7.663, 8.818], [9.835, 9.218, 2.817], [5.834, 7.441, 11.116], [4.55, 0.171, 3.935], [1.327, 4.021, 5.72], [9.905, 4.096, 5.457], [4.709, 10.79, 8.618], [10.291, 10.874, 9.005], [2.395, 0.696, 1.456], [8.979, 7.513, 4.572], [1.039, 8.401, 2.501], [7.115, 1.029, 1.079], [9.446, 1.216, 4.262], [4.845, 2.384, 5.314], [3.149, 3.244, 10.386], [9.211, 3.799, 0.2], [0.084, 7.308, 0.162], [6.899, 0.895, 5.031], [5.43, 2.267, 10.322], [10.838, 2.208, 8.079], [11.16, 10.233, 0.762], [4.691, 3.238, 8.044], [0.429, 2.257, 2.495], [0.337, 5.85, 4.139], [7.357, 3.096, 6.296], [4.588, 6.946, 5.979], [7.706, 5.409, 5.375], [9.411, 5.754, 1.938], [10.749, 9.244, 5.431], [3.358, 0.478, 6.4], [11.199, 6.134, 6.712], [4.794, 10.987, 0.293], [0.778, 10.852, 3.229], [8.286, 10.018, 4.816]], "Si": [[8.546, 5.244, 0.591], [4.647, 3.541, 9.617], [1.499, 1.092, 2.79], [3.711, 1.151, 4.95], [8.503, 0.416, 5.267], [0.108, 9.73, 2.253], [7.524, 7.02, 5.193], [9.538, 9.028, 4.432], [9.679, 1.008, 8.268], [0.096, 5.021, 5.514], [5.541, 5.852, 0.171], [3.917, 10.348, 7.237], [3.174, 8.034, 8.599], [0.618, 6.432, 8.176], [10.395, 6.713, 10.184], [8.465, 4.35, 6.347], [4.725, 6.852, 4.274], [5.515, 8.104, 6.809], [6.422, 10.753, 0.732], [6.487, 2.52, 5.075]], "Sr": [[9.445, 3.182, 2.842], [3.634, 4.706, 6.574], [2.253, 4.008, 3.283], [0.277, 1.663, 5.745], [7.008, 6.239, 8.773], [3.252, 9.333, 1.569], [7.585, 7.976, 1.545], [1.009, 9.739, 9.828], [9.201, 0.295, 11.187], [2.517, 5.69, 10.762], [6.395, 1.381, 8.26], [9.198, 9.204, 7.481], [1.833, 8.414, 5.286]], "Zr": [[6.024, 1.23, 2.771], [5.538, 9.456, 4.117], [3.874, 1.723, 0.365], [5.535, 4.407, 2.578], [9.635, 3.545, 9.302], [0.083, 6.543, 2.162], [5.211, 9.186, 9.985]]}}, "structure_relaxed_by_dft": {"cubic_cell_side_angstrom": 11.257, "positions_angstrom": {"N": [[6.96, 5.3, 1.087], [3.941, 8.283, 3.714], [2.262, 6.638, 8.286], [8.983, 0.431, 6.881], [5.17, 5.127, 9.991], [8.866, 6.43, 10.594], [2.613, 9.359, 7.624], [6.912, 3.034, 3.551], [2.351, 1.613, 4.222], [6.409, 7.386, 4.018], [4.948, 7.913, 8.416], [6.278, 10.167, 2.327], [7.15, 9.927, 10.795], [4.646, 2.606, 2.032], [4.39, 5.239, 4.056], [8.77, 4.661, 7.983], [3.201, 8.568, 10.339], [5.119, 9.669, 6.225], [8.662, 1.8, 9.369], [7.2, 7.759, 6.728]], "O": [[4.381, 5.641, 1.264], [0.054, 5.432, 9.452], [1.281, 5.266, 1.563], [10.852, 7.691, 8.857], [9.881, 9.274, 2.828], [5.863, 7.469, 11.165], [4.575, 0.159, 3.964], [1.337, 4.079, 5.735], [9.958, 4.116, 5.505], [4.758, 10.806, 8.652], [10.32, 10.906, 9.027], [2.4, 0.752, 1.467], [9.013, 7.57, 4.605], [1.035, 8.437, 2.494], [7.141, 1.015, 1.12], [9.477, 1.241, 4.297], [4.879, 2.38, 5.334], [3.172, 3.282, 10.437], [9.256, 3.839, 0.169], [0.099, 7.311, 0.152], [6.934, 0.901, 5.053], [5.449, 2.283, 10.359], [10.865, 2.198, 8.097], [11.193, 10.272, 0.751], [4.709, 3.27, 8.081], [0.433, 2.28, 2.586], [0.301, 5.88, 4.145], [7.403, 3.11, 6.315], [4.609, 6.971, 6.003], [7.765, 5.441, 5.426], [9.468, 5.783, 1.928], [10.813, 9.296, 5.437], [3.416, 0.472, 6.442], [11.248, 6.169, 6.747], [4.805, 11.07, 0.32], [0.804, 10.892, 3.213], [8.335, 10.071, 4.827]], "Si": [[8.59, 5.286, 0.582], [4.671, 3.569, 9.661], [1.519, 1.104, 2.826], [3.742, 1.147, 4.986], [8.534, 0.42, 5.292], [0.106, 9.772, 2.247], [7.562, 7.051, 5.224], [9.59, 9.077, 4.444], [9.703, 0.995, 8.292], [0.089, 5.068, 5.534], [5.582, 5.871, 0.177], [3.946, 10.379, 7.273], [3.188, 8.065, 8.637], [0.626, 6.462, 8.214], [10.442, 6.731, 10.224], [8.512, 4.365, 6.39], [4.749, 6.874, 4.294], [5.531, 8.128, 6.842], [6.424, 10.796, 0.752], [6.523, 2.531, 5.099]], "Sr": [[9.477, 3.187, 2.822], [3.644, 4.752, 6.623], [2.273, 4.025, 3.312], [0.238, 1.751, 5.726], [7.043, 6.26, 8.815], [3.27, 9.4, 1.591], [7.607, 8.007, 1.554], [0.983, 9.744, 9.863], [9.196, 0.24, 11.202], [2.543, 5.734, 10.827], [6.412, 1.388, 8.297], [9.252, 9.234, 7.477], [1.887, 8.525, 5.291]], "Zr": [[6.028, 1.249, 2.794], [5.569, 9.479, 4.133], [3.888, 1.754, 0.367], [5.571, 4.441, 2.604], [9.675, 3.528, 9.341], [0.094, 6.565, 2.161], [5.222, 9.205, 10.035]]}}, "run_times": ["melt and quench on the learned potential PET-MAD-S 1.6 (with VASP's single points, to correct its pressure), 6 runs (97 to 98 atoms): 3,590 to 8,486 s each on 4 vCPUs (AMD EPYC, Intel Xeon).", "r²SCAN+rVV10 relaxation in VASP, 6 runs (97 to 98 atoms): 226 to 528 s each on 16 vCPUs (AMD EPYC, Intel Xeon).", "r²SCAN response to a field in VASP, 4 runs (97 to 98 atoms): 1,171 to 3,349 s each on 16 vCPUs (AMD EPYC).", "r²SCAN+rVV10 force constants in VASP, 4 runs (97 to 98 atoms): 349 to 572 s each on 16 vCPUs (AMD EPYC, Intel Xeon).", "r²SCAN+rVV10 elastic constants in VASP, 6 runs (97 to 98 atoms): 576 to 1,194 s each on 16 vCPUs (AMD EPYC, Intel Xeon).", "HSE06 levels in VASP, 4 runs (97 to 98 atoms): 124 to 338 s each on 16 vCPUs (AMD EPYC, Intel Xeon).", "r²SCAN optical spectrum in VASP, 4 runs (97 to 98 atoms): 462 to 1,026 s each on 16 vCPUs (AMD EPYC, Intel Xeon)."]}